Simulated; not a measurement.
{"formula": "Li4PN3", "space_group": "Cc", "property": "spin–orbit splittings at the band edges", "method": {"name": "r²SCAN with spin–orbit coupling", "program": "dft", "known_error": "In our tests on 11 semiconductors with no atom heavier than tellurium, r²SCAN's split-off energies were typically 5% under the measured ones (in Carrier and Wei, arXiv:cond-mat/0403409), while its gaps are usually too narrow, and its spin splittings have had only one test against measurement (Sakano et al., arXiv:1205.3005)."}, "notes": ["The bands, and so the gap, were made self-consistent with spin–orbit coupling, with no atom moved.", "Coordinates of k are in the reciprocal axes of the conventional cell.", "The remaining notes are on the crystal's structure and ground state.", "The gap in r²SCAN is typically 20 to 30% too narrow, by our tests."], "values": {"r²SCAN_gap_without_the_coupling_eV": 2.62, "r²SCAN_gap_with_the_coupling_eV": 2.62, "valence_top_at": "near k = (0.5, 0.49, 0.04)", "conduction_bottom_at": "Γ", "valence_spin_splitting_meV": 0, "valence_spin_splitting_coefficient_α_eV_Å": "under 0.05", "conduction_spin_splitting_meV": 0, "conduction_spin_splitting_coefficient_α_eV_Å": "under 0.05"}, "structure": {"cell": {"a": 9.819, "b": 5.009, "c": 7.061, "beta": 111.47}, "sites": [["Li", "4a", 0, 0.1501, 0], ["Li", "4a", 0.075, 0.3484, 0.6811], ["Li", "4a", 0.2772, 0.3147, 0.0326], ["Li", "4a", 0.4092, 0.2463, 0.7819], ["P", "4a", 0.244, 0.1572, 0.3741], ["N", "4a", 0.091, 0.0138, 0.3145], ["N", "4a", 0.262, 0.4469, 0.297], ["N", "4a", 0.3884, 0.0113, 0.516]], "relaxed_in": "r²SCAN", "starting_structure": "a calculated one from the Alexandria database"}, "ground_state": {"method": "r²SCAN", "program": "dft", "energy_above_hull_meV_per_atom": 46, "magnetic_order": "none"}, "notes_on_the_results": {"notes": ["Without the coupling, neither edge is a threefold level that lies clear of the other bands, so no split-off energy is given.", "Spins at the valence edge: the band's two branches lie within 1 meV of each other. Near the zone-boundary point k = (0.5, 0.5, 0) they have no splitting that is linear in k, or one with a coefficient under 0.05 eV Å.", "Spins at the conduction edge: the band's two branches lie within 1 meV of each other. Near Γ they have no splitting that is linear in k, or one with a coefficient under 0.05 eV Å."]}, "run_times": {"this_property": ["r²SCAN+SOC single point with band energies (16 atoms, 60 k-points, with a search for the band edges over many further k-points): 20 s on 16 vCPUs (AMD EPYC)."]}}